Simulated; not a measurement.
{"formula": "RbSb", "space_group": "P2_12_12_1", "property": "an insulator's quasiparticle gap, as photoemission measures it", "method": {"name": "G₀W₀, starting from the crystal as relaxed in r²SCAN+rVV10", "program": "dft", "settings": {"start": "r²SCAN"}, "as_run": ["G₀W₀ from r²SCAN, by the DFT code, on the structure that r²SCAN+rVV10 relaxed in the DFT code, with the screening's full dependence on frequency and without spin–orbit coupling or phonons."], "by_quantity": ["band gap, least direct gap: G₀W₀ from r²SCAN"], "in_general": "One step of many-body perturbation theory corrects a starting functional's band edges for screened exchange and correlation. Excitons, phonons and spin–orbit coupling, which usually lower absorption edges, are left out. Started from r²SCAN it averaged 0.1 eV above 24 simple solids' measured gaps, and started from HSE06 0.3, scattering by 0.2. From r²SCAN, shallow filled d levels left gaps too narrow, by 1.4 eV in CuCl and 0.5 in ZnO, probably partly because our basis is incomplete. The DFT code calculates the quasiparticle levels. Our own scripts extrapolate them in plane waves and k-points, interpolate the corrections onto the crystal's denser bands, and for heavy atoms may estimate spin–orbit coupling from its effect in r²SCAN."}, "notes": ["G₀W₀ from r²SCAN, by the DFT code, on the structure that r²SCAN+rVV10 relaxed in the DFT code, with the screening's full dependence on frequency and without spin–orbit coupling or phonons."], "values": {"band_gap_by_G₀W₀_from_r²SCAN_in_eV": 1.44, "least_direct_gap_by_G₀W₀_from_r²SCAN_in_eV": 1.44, "excess_of_the_least_direct_gap_over_the_band_gap_by_G₀W₀_from_r²SCAN_in_eV": 0}, "structure": {"cell": {"a": 7.188, "b": 7.288, "c": 12.781}, "sites": [["Rb", "4a", 0.0909, 0.101, 0.4177], ["Rb", "4a", 0.1756, 0.3388, 0.7844], ["Sb", "4a", 0.0891, 0.554, 0.533], ["Sb", "4a", 0.177, 0.1694, 0.1214]], "relaxed_in": "r²SCAN+rVV10", "starting_structure": "a measured one from the Crystallography Open Database"}, "notes_on_the_results": {"notes": ["Band gap by G₀W₀: 1.44 eV, direct, at Γ.", "In r²SCAN without rVV10, G₀W₀'s two edge states lie 0.86 eV apart. With bare exact exchange in place of r²SCAN's exchange and correlation they would lie 5.3 eV apart, so screening takes back 3.8 eV. The quasiparticles' weights Z are 0.73 at the top and 0.76 at the bottom.", "Convergence: 18 k-points, with the screening and the empty bands cut off at 100 eV, give an unconverged 1.42 eV. Extrapolating the mesh, from 8 and 18 points, changes that by 0.00 eV. Extrapolating the basis, by runs with harder PAW files and cutoffs of up to 260 eV on a coarser mesh, and by a remainder that is fitted to higher cutoffs in small cells, changes it by +0.02 eV. The numerical error is about ±0.05 eV, mostly from the basis.", "Spin–orbit coupling narrows r²SCAN's gap by 0.03 eV, and with its effect on each edge G₀W₀ would give about 1.41 eV."], "on_the_method": {"caveats": ["The numerical error is about ±0.05 eV, mostly from the basis."], "uncertainty_of_the_calculation": {"band gap": "0.05 eV"}}}, "run_times": {"this_calculation": ["G₀W₀@r²SCAN quasiparticle energies with their ground state, 2 runs (16 atoms): 63 s (8 k-points, 1,616 bands, 100 eV screening cutoff) and 3.3 min (2 k-points, 3,342 bands, 165 eV screening cutoff) on 16 vCPUs.", "G₀W₀@r²SCAN quasiparticle energies with their ground state, 2 runs (16 atoms): 3.5 min (18 k-points, 1,616 bands, 100 eV screening cutoff) and 4.7 min (2 k-points, 6,494 bands, 260 eV screening cutoff) on 60 vCPUs (AMD EPYC).", "G₀W₀@r²SCAN quasiparticle energies with their ground state, 2 runs (16 atoms, 2 k-points): 56 s (1,616 bands, 100 eV screening cutoff) and 2.0 min (1,756 bands, 105 eV screening cutoff) on 4 vCPUs (Intel Xeon).", "r²SCAN+rVV10 single point with band energies (16 atoms, 36 k-points, bands at 7 k-points): 16 s on 16 vCPUs (Intel Xeon).", "r²SCAN+rVV10 single point with band energies (16 atoms, 36 k-points, bands at 2 k-points): 29 s on 4 vCPUs (Intel Xeon).", "r²SCAN single point, 2 runs (16 atoms): 29 s (18 k-points) and 45 s (72 k-points) on 4 vCPUs (Intel Xeon).", "r²SCAN single point with band energies (16 atoms, 36 k-points, bands at 72 k-points): 59 s on 16 vCPUs (Intel Xeon).", "r²SCAN single point with band energies, 2 runs (16 atoms, 36 k-points): 28 s (bands at 2 k-points) and 30 s (bands at 4 k-points) on 4 vCPUs (Intel Xeon).", "r²SCAN+SOC single point with band energies (16 atoms, 24 k-points, with a search for the band edges over many further k-points): 36 s on 16 vCPUs (AMD EPYC).", "Together these used 10 vCPU-hours."]}}